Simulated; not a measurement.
{"formula": "TiNiPdPt", "space_group": "I-4m2", "property": "electric field gradients and quadrupole couplings", "method": {"name": "r²SCAN", "program": "our DFT code", "known_error": "These runs use our DFT code's usual PAW data, as the ground state did."}, "notes": ["The gradients are for atoms at rest. Vzz is the tensor's principal value of largest size. A coupling is the size of eQVzz/h, for the isotope's tabulated quadrupole moment Q (Stone, IAEA, INDC(NDS)-0833, 2021).", "Spin–orbit coupling is left out, which can move the gradients at and beside Pt. In our tests it moved some heavy elements' by next to nothing, and Bi's in Bi₂Se₃ by over half.", "We haven't compared a gradient at Pt with measurement, so the known error doesn't cover it.", "The gradients are those of the magnetic state, whose order, uneven filling of the orbitals or slight distortion can give a site a gradient or an asymmetry that the structure's symmetry forbids. Where it makes a site's atoms differ, the largest is given. An NQR line leaves out the hyperfine field of that order, which would split it."], "caution": "Some of these results are doubtful; see the notes after them.", "values": {"sites": {"Ti": {"Vzz_1e21_V_per_m2": -0.62, "asymmetry": 0.0, "isotope": "49Ti", "quadrupole_coupling_size_MHz": 3.71, "highest_NQR_line_MHz": 0.795}, "Ni": {"Vzz_1e21_V_per_m2": 0.23, "asymmetry": 0.0, "isotope": "61Ni", "quadrupole_coupling_size_MHz": 0.907, "highest_NQR_line_MHz": 0.454}, "Pd": {"Vzz_1e21_V_per_m2": 1.1, "asymmetry": 0.0, "isotope": "105Pd", "quadrupole_coupling_size_MHz": 17.5, "highest_NQR_line_MHz": 5.25}, "Pt": {"Vzz_1e21_V_per_m2": -30.0, "asymmetry": 0.0, "Vzz_axis": "along c"}}}, "structure": {"cell": {"a": 3.762, "c": 7.85}, "sites": [["Ti", "2a", 0, 0, 0], ["Ni", "2c", 0, 0.5, 0.25], ["Pd", "2d", 0, 0.5, 0.75], ["Pt", "2b", 0, 0, 0.5]], "relaxed_in": "r²SCAN", "starting_structure": "a calculated one from the Alexandria database"}, "ground_state": {"method": "r²SCAN", "program": "our DFT code", "energy_above_hull_meV_per_atom": 87, "magnetic_order": "ferromagnetic", "kind_of_order_is_decided_in_this_method": false}, "notes_on_the_results": {"notes": ["By Löwdin's projections in our DFT code, Pt's d orbitals hold 9.02 electrons, and dxy + dx²−y² − (dxz + dyz)/2 − dz² is −0.07, with z along the axis of Vzz. These counts move charge from anions to cations, so they compare only between sites with like neighbours, and to about 0.03 electron. A positive imbalance makes Vzz more positive, but uneven p orbitals, which aren't counted, often outweigh it.", "The gradient at Pd and Pt is what is left of large parts that cancel. In our repeats of gradients over 0.3 × 10²¹ V/m² that passed our other checks, our DFT code's and VASP's sizes differed by over a quarter at 3 of 36 sites of Pd.", "The gradient at Ni is less sure than the known error says. In our repeats of gradients over 0.3 × 10²¹ V/m² that passed our other checks, our DFT code's and VASP's sizes differed by over a quarter at 17 of 48 sites of Ni, against 4% of the sites of most other elements.", "At Ti, Ni and Pd, a coarser mesh of k-points may change the gradient by up to a quarter, or by 0.04 × 10²¹ V/m² where it is small.", "The remaining notes are on the crystal's structure and ground state.", "The magnetic order is undecided, since the lowest states are too close to rank with confidence. DFT often gives a metal weak moments that the real one lacks, so this one's may not be real."]}, "run_times": {"this_property": ["Our DFT code, r²SCAN single point with electric field gradients (4 atoms, 18,000 k-points, spin-polarised): 60 s on 16 vCPUs (Intel Xeon).", "Our DFT code, r²SCAN single point with electric field gradients on a coarser k-mesh as a check (4 atoms, 7,776 k-points, spin-polarised): 5.5 min on 4 vCPUs (Intel Xeon).", "Our DFT code, r²SCAN single point (4 atoms, 3,888 k-points, spin-polarised): 2.6 min on 4 vCPUs (AMD EPYC).", "Together these used 48 vCPU-minutes."]}}